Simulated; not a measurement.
{"formula": "YSc2CBi", "space_group": "P4/mmm", "property": "electric field gradients and quadrupole couplings", "method": {"name": "r²SCAN", "program": "dft", "known_error": "In our tests on 74 crystals, 83 quadrupole couplings of various elements lay typically 10% from the measured ones, and within 25% four times in five, though small ones can be far off."}, "notes": ["The gradients are for atoms at rest. Vzz is the tensor's principal value of largest size. A coupling is the size of eQVzz/h, for the isotope's tabulated quadrupole moment Q (Stone, IAEA, INDC(NDS)-0833, 2021, and for Bi arXiv:2503.19488). The gradients are calculated with harder PAW data than usual, which can change the gradients at elements other than Bi by about a tenth.", "Spin–orbit coupling is left out, which can move the gradients at and beside Bi. In our tests it moved some heavy elements' by next to nothing, and Bi's in Bi₂Se₃ by over half."], "caution": "Some of these results are doubtful; see the notes after them.", "values": {"sites": {"Y": {"Vzz_1e21_V_per_m2": -22.0, "asymmetry": 0.0}, "Sc": {"Vzz_1e21_V_per_m2": -12.5, "asymmetry": 0.02, "isotope": "45Sc", "quadrupole_coupling_size_MHz": 66.4, "highest_NQR_line_MHz": 14.2}, "C": {"Vzz_1e21_V_per_m2": 0.19, "asymmetry": 0.0}, "Bi": {"Vzz_1e21_V_per_m2": 22.3, "asymmetry": 0.0, "Vzz_axis": "along c", "isotope": "209Bi", "quadrupole_coupling_size_MHz": 228, "highest_NQR_line_MHz": 38.0}}}, "structure": {"cell": {"a": 4.592, "c": 4.896}, "sites": [["Y", "1a", 0, 0, 0], ["Sc", "2e", 0, 0.5, 0.5], ["C", "1b", 0, 0, 0.5], ["Bi", "1c", 0.5, 0.5, 0]], "relaxed_in": "r²SCAN", "starting_structure": "a calculated one from the Alexandria database"}, "ground_state": {"method": "r²SCAN", "program": "dft", "energy_above_hull_meV_per_atom": 100, "magnetic_order": "none"}, "notes_on_the_results": {"notes": ["By Löwdin's projections, Bi's p orbital along the axis of Vzz holds 1.29 electrons, and the two across it 1.31 each on average. These counts move charge from anions to cations, so they compare only between sites with like neighbours, and to about 0.03 electron. In our tests an imbalance of under 0.2 electron followed the gradient poorly.", "At Y, Sc and C, a coarser mesh of k-points may change the gradient by up to a quarter, or by 0.04 × 10²¹ V/m² where it is small."]}, "run_times": {"this_property": ["r²SCAN single point with electric field gradients, 2 runs (5 atoms, 800 eV cutoff): 30 s (1,764 k-points) and 36 s (3,718 k-points) on 4 vCPUs (AMD EPYC).", "r²SCAN single point (5 atoms, 810 k-points): 11 s on 4 vCPUs (AMD EPYC).", "Together these used 5.1 vCPU-minutes."]}}